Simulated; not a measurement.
{"formula": "Ag2ZnIn2S5", "space_group": "Cm", "property": "point defect", "of": {"defect": "V on Zn's site"}, "method": {"name": "HSE06 supercell at one k-point, with the atoms held where r²SCAN left them after a search in PBEsol, and corrected for its size", "program": "VASP 6.6.1, with our DFT code for the band gap and the permittivities, and pydefect 0.10.1 for the correction", "known_error": "Twelve levels of V to Ni in five semiconductors, none an oxide or halide, lay 0.2 eV too near the valence band on average and up to 0.75."}, "notes": ["Charges from +3 to −3 were calculated, in a supercell of 50 atoms whose images lie 9.9 Å apart. There, at one mean-value k-point, away from Γ, VASP relaxed 40 defect structures with PBEsol, and then, with r²SCAN, the best at each charge that the defect held. A relaxation stops, often at its first step in the second functional, once it is predicted to gain under 4 meV more in the first or 8 meV in the second, and that gain is counted. One that runs out of steps may have up to 50 meV left. The size correction (after Kumagai and Oba) uses a static permittivity of 9.2 to 10.2 by axis.", "VASP then ran HSE06 on four of the defect's structures and on the perfect cell, with the atoms held. Those are the states that were stable in r²SCAN or might become so, with any other spin that lay lowest in PBEsol but that neither of the two could hold, and the hybrid hasn't tested any other charge. The valence-band top is the perfect cell's highest level, moved by r²SCAN's step from its k-point to the true top, and the gap of 1.2 eV is HSE06's by our DFT code.", "Where V has a partly filled d or f shell, its levels are less sure, since its structures and spins come from semilocal functionals, and a hybrid too can misplace such a shell.", "Only the nearest neighbours are listed, so longer bonds may be left out.", "The remaining notes are on the crystal's structure and ground state.", "r²SCAN puts Cu's and Ag's filled d levels too high, so such a compound's gap is typically 0.6 to 1.1 eV too narrow, and can close."], "structure": {"cell": {"a": 20.972, "b": 3.984, "c": 5.849, "beta": 106.12}, "sites": [["Ag", "2a", 0, 0, 0], ["Ag", "2a", 0.2118, 0, 0.206], ["Zn", "2a", 0.4117, 0, 0.4127], ["In", "2a", 0.6032, 0, 0.6118], ["In", "2a", 0.8092, 0, 0.8003], ["S", "2a", 0.1066, 0, 0.8678], ["S", "2a", 0.3167, 0, 0.067], ["S", "2a", 0.5033, 0, 0.2746], ["S", "2a", 0.7061, 0, 0.4747], ["S", "2a", 0.903, 0, 0.6209]], "relaxed_in": "r²SCAN", "starting_structure": "a calculated one, made by putting other elements into a structure from the Materials Project or the Crystallography Open Database and relaxing it with the learned potential PET-OMat"}, "values": {"host_band_gap_eV": 1.24, "stable_charges": [1, 0], "transition_levels": [{"charges": "+1/0", "above_valence_band_eV": 0.9, "below_conduction_band_eV": 0.34}]}, "ground_state": {"method": "r²SCAN", "program": "our DFT code", "energy_above_hull_meV_per_atom": 21, "magnetic_order": "none"}, "notes_on_the_results": {"notes": ["As the Fermi level rises through the gap, the defect's charge goes from +1 to 0. (+1/0) lies 0.90 eV above the valence-band top and 0.34 eV below the conduction-band bottom. No negative state was found to be stable in the gap.", "Counting from the valence-band top, the study from r²SCAN's energies, in the same gap, has (+1/0) at 1.11 eV.", "At a charge of +1, with two unpaired electrons and 90% of the atoms' spin on one V, it has 4 S at 2.26 to 2.36 Å, where Zn had 4 S at 2.28 to 2.41 Å. At a charge of 0, with three unpaired electrons and 93% of the atoms' spin on one V, it has 4 S at 2.37 to 2.44 Å, where Zn had 4 S at 2.28 to 2.41 Å.", "In HSE06 some of the charge is in a band at a charge of +3 and −1, so those are left out."]}, "run_times": {"this_property": ["Our DFT code, r²SCAN single point (10 atoms, 40 k-points): 11 s on 4 vCPUs (Intel Xeon Platinum 8259CL).", "Our DFT code, HSE06 single point (10 atoms, 100 k-points): 4.2 min on 16 vCPUs (AMD EPYC).", "Our DFT code, r²SCAN single point with band energies (10 atoms, 100 k-points, bands at 4 k-points): 17 s on 4 vCPUs (AMD EPYC).", "Our DFT code, r²SCAN DFPT Γ-point phonons, permittivity and Born charges with their ground state (10 atoms, 160 k-points, further k-points of its own for the field's response): 12 min on 4 vCPUs (Intel Xeon Platinum 8124M).", "pydefect, finite-size charge corrections, 50 runs: 2 to 4 s each on 4 vCPUs, summing to 2.0 min.", "Its runs, timed or not, include those on the perfect crystal, and the semilocal search for the defect's structures."]}}